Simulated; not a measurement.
{"formula": "V3Ru5", "space_group": "Cmmm", "property": "plasma frequency and Fermi velocity", "method": {"name": "r²SCAN", "program": "The DFT code and BoltzTraP2 26.3.1", "known_error": "In our tests on 28 metals, its plasma frequencies missed the measured ones by 13% in the median and were mostly too high, most of all in the magnets Fe and FeSn, at 1.7 and 2.6 times the measured."}, "notes": ["BoltzTraP2 interpolated the bands from 336 irreducible k-points. The sums over the Fermi surface are at 300 K, without spin–orbit coupling. The plasma frequency is Drude's, unscreened. All electrons are taken to have one mean free path λ, which isn't calculated. Correlations that make electrons heavier are left out."], "values": {"plasma_frequency_eV": 4.29, "rms_fermi_velocity_1e5_m_per_s": 3.88, "resistivity_times_mean_free_path_1e-16_ohm_m2": 11.3, "lowest_plasma_frequency_eV": 3.69, "highest_plasma_frequency_eV": 5.08, "resistivity_times_mean_free_path_along_best_axis_1e-16_ohm_m2": 7.94, "resistivity_times_mean_free_path_along_worst_axis_1e-16_ohm_m2": 15.0}, "structure": {"cell": {"a": 6.759, "b": 8.02, "c": 3.974}, "sites": [["V", "2a", 0, 0, 0], ["V", "4j", 0, 0.2861, 0.5], ["Ru", "2b", 0.5, 0, 0], ["Ru", "4e", 0.25, 0.25, 0], ["Ru", "4h", 0.216, 0, 0.5]], "relaxed_in": "r²SCAN", "starting_structure": "a calculated one from the Open Quantum Materials Database"}, "ground_state": {"method": "r²SCAN", "program": "dft", "energy_above_hull_meV_per_atom": 71, "magnetic_order": "none"}, "notes_on_the_results": {"notes": ["The plasma frequency is 5.08 eV along c, 3.96 along b and 3.69 along a, with a root mean square of 4.29. On their own k-mesh, these sums have 0.63 states per eV and atom at the Fermi level.", "The resistivity times λ is 7.94 × 10⁻¹⁶ Ω m² along c, 13.7 along b and 15.0 along a, with a harmonic mean of 11.3.", "The remaining notes are on the crystal's structure and ground state.", "The crystal lies 71 meV per atom above another structure of this formula, one built by analogy with a form of Ru₅Si₃, in space group Pbam."]}, "run_times": {"this_property": ["r²SCAN single point with band energies (8 atoms, 448 k-points, bands at 128 k-points): 20 s on 4 vCPUs (AMD EPYC).", "r²SCAN single point with band energies, 2 runs (8 atoms, 448 k-points): 11 s (bands at 336 k-points) and 11 s (bands at 320 k-points) on 16 vCPUs (AMD EPYC).", "BoltzTraP2, band interpolation and Boltzmann transport, 2 runs (8 atoms, 9 bands): 7 s (128 irreducible k-points) and 7 s (336 irreducible k-points) on 4 vCPUs (Intel Xeon).", "Together these used 8.1 vCPU-minutes."]}}